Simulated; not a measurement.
{"material": "amorphous Si₅₇C₃₁N₁₂ at 2.736 g/cm³", "nominal_atomic_percent": {"C": 31.0, "N": 12.0, "Si": 57.0}, "how_its_cells_were_made": "Learned potentials (NEPs) cooled 6 melts of about 100 atoms (starting temperature 3800 to 4200 K) at 8.3 to 130 K/ps, at the stated density. Of several coolings of each, the amorphous one of lowest energy was annealed by the learned potential PET-MAD. The amorphous ones were 2 from NEP89 and 4 from the NEP fitted to PBEsol. VASP, in r²SCAN+rVV10 without spin, then relaxed each glass's atoms at 0 K. Springs hindered gas molecules from forming while it was hot. The density is an input. So fast a quench leaves far more dangling bonds than a real film has, and the composition may really crystallise or unmix.", "cell": "Number 6 of 6. One cell's values scatter about the glass's.", "atoms_in_the_cell": {"C": 31, "N": 12, "Si": 57}, "structure": {"method": "A learned potential's quench, last relaxed in r²SCAN+rVV10 by our DFT code.", "cubic_cell_side_angstrom": 10.913, "positions_angstrom": {"C": [[5.22, 6.51, 9.5], [4.0, 8.05, 3.34], [2.82, 9.93, 5.52], [6.13, 6.35, 6.55], [10.88, 10.67, 8.43], [6.98, 1.43, 7.53], [6.51, 6.04, 3.57], [7.5, 3.74, 5.56], [5.44, 2.92, 3.27], [6.97, 2.02, 10.78], [10.73, 8.64, 4.1], [10.08, 4.51, 7.18], [6.54, 8.1, 1.16], [7.58, 10.81, 1.54], [2.62, 3.63, 2.32], [4.73, 3.77, 7.41], [9.08, 6.67, 5.2], [5.26, 10.41, 3.38], [7.27, 4.36, 8.69], [3.68, 5.31, 4.68], [9.89, 5.44, 10.15], [4.47, 3.85, 10.26], [7.18, 4.97, 0.75], [9.76, 1.6, 6.25], [8.78, 9.63, 6.54], [7.51, 10.17, 9.45], [10.57, 7.52, 8.03], [10.29, 4.03, 1.68], [1.87, 5.16, 8.65], [4.66, 5.64, 1.66], [9.42, 2.3, 9.32]], "N": [[8.15, 2.61, 2.76], [1.81, 5.53, 0.62], [0.8, 5.72, 3.54], [1.61, 3.89, 5.8], [7.9, 7.35, 8.65], [7.44, 0.76, 4.62], [9.11, 6.62, 2.3], [1.11, 6.5, 6.16], [9.35, 8.42, 10.77], [0.96, 3.05, 10.57], [1.05, 2.35, 7.95], [7.75, 8.82, 3.76]], "Si": [[1.82, 5.44, 5.0], [4.72, 1.17, 2.58], [5.2, 0.78, 7.9], [7.12, 10.42, 3.38], [4.36, 9.27, 4.72], [8.19, 0.56, 6.21], [10.26, 6.32, 6.61], [1.07, 4.71, 2.14], [4.08, 2.63, 8.84], [3.95, 5.18, 8.78], [4.98, 9.06, 2.02], [1.87, 1.98, 9.45], [6.7, 6.13, 8.34], [10.48, 1.46, 8.0], [7.84, 9.33, 0.24], [5.92, 0.66, 0.63], [6.46, 3.79, 10.36], [2.5, 8.46, 9.23], [4.6, 6.35, 3.4], [3.78, 3.6, 3.88], [0.0, 8.89, 0.44], [7.34, 5.7, 5.22], [10.28, 6.78, 3.67], [4.7, 8.21, 8.83], [9.12, 4.16, 8.83], [7.82, 1.21, 9.26], [3.51, 4.48, 0.87], [0.99, 3.99, 7.41], [0.97, 9.54, 5.44], [8.97, 8.58, 4.98], [10.24, 2.55, 0.21], [2.41, 1.82, 2.71], [1.19, 10.44, 9.75], [5.64, 8.26, 6.65], [0.23, 1.02, 2.83], [0.39, 9.58, 2.59], [9.08, 5.32, 1.03], [1.47, 6.89, 7.88], [10.51, 9.31, 7.35], [9.45, 7.2, 9.46], [7.6, 8.97, 7.89], [2.69, 8.69, 2.1], [0.85, 4.8, 10.18], [3.34, 0.48, 6.42], [6.16, 4.63, 2.31], [2.24, 2.28, 5.42], [6.6, 3.31, 7.24], [7.52, 7.4, 2.69], [9.77, 3.07, 3.21], [5.6, 10.19, 9.63], [0.31, 0.9, 5.21], [9.37, 3.39, 5.77], [4.44, 5.4, 6.47], [1.86, 7.37, 0.36], [5.86, 6.46, 0.41], [7.06, 2.46, 4.15], [8.25, 1.64, 1.26]]}}, "density": {"method": "It's an input.", "g_per_cm3": 2.74}, "pressure": {"method": "The static pressure at that density, in r²SCAN+rVV10 by our DFT code.", "known_error": "It was within 1.5 GPa of VASP's in 19 films. It depends on the quench, and isn't a prediction of a deposited film's stress.", "gpa": -7.5}, "thermal_conductivity": {"method": "Calculated by the harmonic theory of Allen and Feldman, in r²SCAN+rVV10 without spin, by our plane-wave PAW DFT code. That relaxed the cell's atoms again at its volume, to 0.003 eV/Å, and found its force constants by perturbation theory, at 500 eV and the k-point (¼, ¼, ¼). They were interpolated to 4×4×4 wavevectors, with the long-ranged forces of the Born charges. A mode's diffusivity sums its couplings to the others by the heat flux, and we gave that sum's delta function a Gaussian's standard deviation of 1.6 meV, which is four spacings of the lower half of the modes. The modes have Bose–Einstein statistics, and the structure is frozen at every temperature. Anharmonicity, the long free paths of sound waves, any electrons' heat and a film's interfaces are left out.", "known_error": "It failed its check, and can read far too low. For 17 films of silicon nitride, silicon and carbon at room temperature, it gave a median 0.7 of the measured value, and 0.4 to 1.0 for eight in ten. It told them apart no better than one constant does. Hydrogenated silicon came out at a third of the measured value, and a bulk diamond-like carbon at under a tenth. Three carbon films read 0.8 to 1.5 at room temperature, and 0.4 to 0.9 at 100 K.", "cautions": ["Some of these results are doubtful; see the notes after them."], "at_300_k_w_per_m_k": 1.16, "along_x_y_and_z_at_300_k_w_per_m_k": [1.11, 1.19, 1.17], "by_temperature_w_per_m_k": {"100 K": 0.488, "150 K": 0.756, "200 K": 0.942, "250 K": 1.07, "300 K": 1.16, "400 K": 1.26, "500 K": 1.32, "600 K": 1.36}, "notes_on_the_results": {"cautions": ["In this cell, halving or doubling the Gaussian changes the value at 300 K by 11%.", "In this cell, halving or doubling the Gaussian changes the value at 100 K by 23%."]}}, "dielectric_response": {"method": "Perturbation theory in r²SCAN+rVV10 by our DFT code, on a shifted 2×2×2 mesh, with the ions' part from the harmonic modes at Γ. One soft mode can dominate that part in a cell.", "known_error": "These weren't checked against measurements, and defect levels in a quenched cell's gap can inflate them. In 16 cells the electronic constant was a median 7% above that of a method in VASP, and the static one 11%.", "electronic_dielectric_constant": 10.2, "static_dielectric_constant": 14.6, "mean_born_charges_e": {"C": -2.81, "N": -3.18, "Si": 2.2}}, "run_times": ["r²SCAN+rVV10 relaxation, perturbation theory with a field and Allen–Feldman sums in our DFT code (100 atoms): 577 s on 16 vCPUs (AMD EPYC)."]}